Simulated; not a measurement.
{"formula": "MgNi2Ir", "space_group": "Cmmm", "property": "Mössbauer parameters", "of": {"nucleus": "193Ir"}, "method": {"name": "r²SCAN", "program": "dft", "known_error": "These runs use's own PAW data, which differ from the ground state's."}, "notes": ["Spin–orbit coupling is left out, which can move the gradients at and beside Ir. In our tests it moved some heavy elements' by next to nothing, and Bi's in Bi₂Se₃ by over half."], "structure": {"cell": {"a": 5.315, "b": 7.08, "c": 2.681}, "sites": [["Mg", "2a", 0, 0, 0], ["Ni", "4f", 0.25, 0.25, 0.5], ["Ir", "2b", 0.5, 0, 0]], "relaxed_in": "r²SCAN", "starting_structure": "a calculated one from the Alexandria database"}, "values": {"sites": {"Ir": {"isomer_shift_mm_per_s": 0.75, "quadrupole_splitting_mm_per_s": 0.22, "Vzz_1e21_V_per_m2": 1.32, "asymmetry": 0.71, "Vzz_axis": "along a (towards a neighbouring Mg)"}}}, "ground_state": {"method": "r²SCAN", "program": "dft", "energy_above_hull_meV_per_atom": 106, "magnetic_order": "none"}, "notes_on_the_results": {"notes": ["The parameters are for atoms at rest. Velocities are for the γ ray of 73 keV. The splitting has the sign of eQVzz, for the ground level's tabulated quadrupole moment Q of +751 mb (Stone, IAEA, INDC(NDS)-0833, 2021).", "At Ir, a coarser mesh of k-points changes the quadrupole splitting by 0.02 mm/s.", "By Löwdin's projections in the DFT code, Ir's d orbitals hold 8.16 electrons, and dxy + dx²−y² − (dxz + dyz)/2 − dz² is −0.28, with z along the axis of Vzz. These counts move charge from anions to cations, so they compare only between sites with like neighbours, and to about 0.03 electron. A positive imbalance makes Vzz more positive, but uneven p orbitals, which aren't counted, often outweigh it.", "The isomer shift is against Ir metal, from the density at the nucleus by a straight line that is fitted to the measured shifts of 7 sites. So few sites make the known error itself unsure, and five of them are complex ions, which we calculated in salts of our own choice."]}, "run_times": {"this_property": ["r²SCAN single point with electric field gradients (4 atoms, 19,404 k-points): 2.6 min on 4 vCPUs (Intel Xeon).", "r²SCAN single point with electric field gradients on a coarser k-mesh as a check (4 atoms, 7,680 k-points): 80 s on 4 vCPUs (Intel Xeon).", "r²SCAN single point (4 atoms, 4,394 k-points, spin-polarised): 88 s on 16 vCPUs (Intel Xeon).", "Together these used 39 vCPU-minutes."]}}